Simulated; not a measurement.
{"formula": "NaGaCl2F2", "space_group": "Cmcm", "property": "effective masses", "method": {"name": "r²SCAN without spin–orbit coupling or phonons, as the bare bands' conductivity masses, averaged over each edge's carriers at 300 K", "program": "The DFT code and BoltzTraP2 26.3.1", "known_error": "In our tests against HSE06 with spin–orbit coupling, r²SCAN's mean masses were 8% off for the electrons of 12 semiconductors and 13% off for the holes of nine, which were mostly too light."}, "notes": ["A carrier's mass is the harmonic mean over directions.", "The distance to the next band is the least at one k-point, among the states within 0.1 eV of the edge.", "The remaining notes are on the crystal's structure and ground state.", "The gap of a halide in r²SCAN is typically 25 to 35% too narrow, by our tests."], "values": {"electron_mass_mₑ": 0.59, "electron_masses_by_direction_mₑ": {"along a": 0.48, "along b": 0.55, "along c": 0.81}, "electron_density_of_states_mass_mₑ": 0.59, "effective_density_of_conduction_states_at_300_K_per_cm3": 1.1e+19, "conduction_bottom_at": "Γ", "distance_to_the_next_conduction_band_eV": 1.0, "hole_mass_mₑ": 2.1, "hole_masses_by_direction_mₑ": {"along c": 0.77, "along a": 16, "along b": 23}, "hole_density_of_states_mass_mₑ": 4.8, "effective_density_of_valence_states_at_300_K_per_cm3": 2.7e+20, "valence_top_at": "Γ", "distance_to_the_next_valence_band_eV": 0.1}, "structure": {"cell": {"a": 9.17, "b": 7.198, "c": 7.177}, "sites": [["Na", "4c", 0, 0.1098, 0.25], ["Ga", "4c", 0, 0.6504, 0.25], ["Cl", "8g", 0.1904, 0.4739, 0.25], ["F", "8f", 0, 0.1845, 0.5623]], "relaxed_in": "r²SCAN", "starting_structure": "a calculated one, made by putting other elements into a structure from the Materials Project or the Crystallography Open Database and relaxing it with the learned potential PET-OMat"}, "ground_state": {"method": "r²SCAN", "program": "dft", "energy_above_hull_meV_per_atom": 41, "magnetic_order": "none"}, "run_times": {"this_property": ["r²SCAN single point with band energies, 2 runs (12 atoms, 48 k-points): 13 s (bands at 13 k-points) and 14 s (bands at 50 k-points) on 4 vCPUs (Intel Xeon).", "r²SCAN single point with band energies, 4 runs (12 atoms, 48 k-points): from 8 s (bands at 217 k-points) to 15 s (bands at 320 k-points) on 16 vCPUs, summing to 42 s.", "BoltzTraP2, band interpolation and Boltzmann transport (12 atoms, 3 bands, 503 irreducible k-points): 11 s on 4 vCPUs (AMD EPYC).", "Together these used 14 vCPU-minutes."]}}